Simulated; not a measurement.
{"formula": "V2FeRu3", "space_group": "P4/mmm", "property": "electric field gradients and quadrupole couplings", "method": {"name": "r²SCAN", "program": "dft", "known_error": "In our tests on 74 crystals, none a known magnet or with a U, 83 quadrupole couplings lay typically 10% from the measured ones, but small ones can be far off, and in four salts with nearly degenerate d orbitals Fe's Mössbauer splittings were mostly 1.6 to 3 times too large."}, "notes": ["The gradients are for atoms at rest. Vzz is the tensor's principal value of largest size. A coupling is the size of eQVzz/h, for the isotope's tabulated quadrupole moment Q (Stone, IAEA, INDC(NDS)-0833, 2021). A site's number counts its element's sites in the structure's order.", "The gradients are those of the magnetic state, whose order, uneven filling of the orbitals or slight distortion can give a site a gradient or an asymmetry that the structure's symmetry forbids. Where it makes a site's atoms differ, the largest is given. An NQR line leaves out the hyperfine field of that order, which would split it.", "The remaining notes are on the crystal's structure and ground state.", "r²SCAN puts the magnetic metals Cr, Fe and Co too low in energy beside many of their compounds, so one that has been made can seem unstable, most of all where that element is among its competing phases.", "r²SCAN can give a metal moments that are too large, or that the real one lacks, and can choose the wrong order."], "caution": "Some of these results are doubtful; see the notes after them.", "values": {"sites": {"V": {"Vzz_1e21_V_per_m2": 0.84, "asymmetry": 0.0, "Vzz_axis": "along c", "isotope": "51V", "quadrupole_coupling_size_MHz": 1.06, "highest_NQR_line_MHz": 0.227}, "Fe": {"Vzz_1e21_V_per_m2": -0.16, "asymmetry": 0.0}, "Ru1": {"Vzz_1e21_V_per_m2": -1.63, "asymmetry": 0.0, "isotope": "101Ru", "quadrupole_coupling_size_MHz": 18.2, "highest_NQR_line_MHz": 5.45}, "Ru2": {"Vzz_1e21_V_per_m2": -1.57, "asymmetry": 0.0, "isotope": "101Ru", "quadrupole_coupling_size_MHz": 17.4, "highest_NQR_line_MHz": 5.22}}}, "structure": {"cell": {"a": 2.999, "c": 8.896}, "sites": [["V", "2g", 0, 0, 0.3263], ["Fe", "1a", 0, 0, 0], ["Ru", "1d", 0.5, 0.5, 0.5], ["Ru", "2h", 0.5, 0.5, 0.171]], "relaxed_in": "r²SCAN", "starting_structure": "a calculated one from the Alexandria database"}, "ground_state": {"method": "r²SCAN", "program": "dft", "energy_above_hull_meV_per_atom": 3, "magnetic_order": "ferrimagnetic"}, "notes_on_the_results": {"notes": ["By Löwdin's projections, V's d orbitals hold 3.80 electrons, and dxy + dx²−y² − (dxz + dyz)/2 − dz² is +0.05, with z along the axis of Vzz. These counts move charge from anions to cations, so they compare only between sites with like neighbours, and to about 0.03 electron. A positive imbalance makes Vzz more positive, but uneven p orbitals, which aren't counted, often outweigh it.", "At Fe, Ru1 and Ru2, a coarser mesh of k-points may change the gradient by up to a quarter, or by 0.04 × 10²¹ V/m² where it is small."]}, "run_times": {"this_property": ["r²SCAN single point with electric field gradients, 2 runs (6 atoms, spin-polarised): 38 s (2,250 k-points) and 61 s (4,800 k-points) on 16 vCPUs (AMD EPYC).", "r²SCAN single point (6 atoms, 1,152 k-points, spin-polarised): 71 s on 4 vCPUs (AMD EPYC).", "Together these used 31 vCPU-minutes."]}}